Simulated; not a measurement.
{"formula": "CuAsO4", "space_group": "C2/m", "property": "point defect", "of": {"defect": "Si on As's site"}, "method": {"name": "r²SCAN+rVV10 supercell at one k-point, searched from several starting structures in PBEsol, corrected for its size, and set against HSE06's band edges", "program": "VASP 6.6.1, with our DFT code for the band edges and the permittivity, and pydefect 0.10.1 for the correction", "known_error": "Twenty-four acceptors' levels were 0.26 eV from measured ones on average, and mostly too deep; formation energies were 0.5 eV off for Schottky and Frenkel pairs, nearly all in halides, and a like calculation of neutral oxygen vacancies was 0.8 eV off."}, "notes": ["Charges from +1 to −1 were calculated, in a supercell of 72 atoms whose images lie 9.6 Å apart. There, at one mean-value k-point, away from Γ, VASP relaxed nine defect structures with PBEsol, and then, with r²SCAN+rVV10, the best at each charge that the defect held. A relaxation stops, often at its first step in the second functional, once it is predicted to gain under 4 meV more in the first or 8 meV in the second, and that gain is counted. One that runs out of steps may have up to 50 meV left. The size correction (after Kumagai and Oba) uses a static permittivity of 4.5 to 18.0 by axis.", "Only the nearest neighbours are listed, so longer bonds may be left out.", "The remaining notes are on the crystal's structure and ground state.", "In our tests on oxides and fluorides of Cu or Ag that is beyond divalent, the gap in r²SCAN+rVV10 was typically 45 to 65% narrower than HSE06's, which may itself be too wide."], "caution": "Some of these results are doubtful; see the notes after them.", "values": {"host_band_gap_eV": 2.15, "stable_charges": [0, -1], "further_charges_may_be_stable": true, "transition_levels": [{"charges": "0/-1", "above_valence_band_eV": null, "below_conduction_band_eV": null}], "formation_energy_with_fermi_level_at_valence_band_top_eV": {"0": null, "-1": 3.12}, "formation_energy_with_fermi_level_in_mid_gap_eV": 2.05, "growth_for_these_energies": {"chemical_potentials_from_elements_at_0_K_eV": {"Si": -9.16, "As": -4.64}, "in_equilibrium_with": ["the phases into which the crystal would decompose, in its place", "solid CuAs₂O₆ from Alexandria", "solid Cu₃(AsO₄)₂ from the Materials Project", "solid SiO₂ from the Materials Project"]}}, "structure": {"cell": {"a": 9.242, "b": 2.711, "c": 5.917, "beta": 122.2}, "sites": [["Cu", "2a", 0, 0, 0], ["As", "2d", 0, 0.5, 0.5], ["O", "4i", 0.1514, 0, 0.586], ["O", "4i", 0.4394, 0, 0.1384]], "relaxed_in": "r²SCAN+rVV10", "starting_structure": "a calculated one from the Alexandria database"}, "ground_state": {"method": "r²SCAN+rVV10", "program": "our DFT code", "energy_above_hull_meV_per_atom": 95, "magnetic_order": "none"}, "notes_on_the_results": {"notes": ["Aligned by the mean electrostatic potential, HSE06's valence-band top lies 0.98 eV below r²SCAN+rVV10's, and its conduction-band bottom 0.45 eV above r²SCAN+rVV10's, whose gap is 0.72 eV with the supercell's settings. Unless it is said below, a deep level stays put while those edges move, so its depth changes by that edge's shift.", "The level (0/−1) isn't settled: at a charge of 0, the search for a trapped hole found only one that has at most a quarter of its orbital on any one atom, and whose depth this method can't give. It isn't known whether the defect can turn positive.", "At a charge of −1, it has 6 O at 1.77 to 1.85 Å, where As had 6 O at 1.82 to 1.90 Å.", "By these energies the crystal can't form from O₂ at 1000 K and 1 bar (−1.10 eV for O), so, of the growths that its competing phases allow, the one that needs the least of that gas is taken, whether or not it is the best. These energies put the crystal 90 meV per atom above its competing phases of other formulas, so it is taken as level with them, which narrows the chemical potentials' range or fixes them.", "These further numbers aren't settled. A state at a charge of 0 isn't counted, since a carrier might trap itself more deeply. If it is counted, then by r²SCAN+rVV10's own states, at +1, 0 and −1, (0/−1) lies 0.84 eV below the conduction-band bottom. The formation energy in mid-gap is then 1.81 eV, under the conditions of growth that favour the defect most. At a charge of 0 the search for a trapped hole found one that is bound by 0.64 eV, but only 12% of it lies on its leading atom. The distortion that traps the hole costs 0.19 eV, so that its light would peak at 1.32 eV.", "These numbers aren't settled, and are only for information. With the Fermi level at the valence-band top, the formation energy came out at 2.90 eV or less at a charge of 0. A bound isn't a run's energy, but that of the next charge with a weakly bound carrier added.", "With the Fermi level at the valence-band top, the formation energy is 3.01 eV at a charge of +1. By these runs that charge is never stable, and in a larger cell the defect may not keep it.", "No growth is in equilibrium with so unstable a crystal. Its own atoms' chemical potentials are on average 0.09 eV higher than those that are used, and one element's may be many times that, which would shift the formation energies, but not the levels.", "The remaining notes are on the crystal's structure and ground state.", "Another structure of this formula, one built by analogy with a form of AuAsO₄, in space group C2/c, lies 16 meV per atom below the crystal."]}, "run_times": {"this_property": ["Our DFT code, r²SCAN single point, 2 runs (6 atoms): 6 s (144 k-points) and 8 s (675 k-points) on 4 vCPUs (AMD EPYC).", "Our DFT code, r²SCAN single point with band energies, 3 runs (6 atoms, 400 k-points): from 7 s (bands at 33 k-points) to 16 s (bands at 498 k-points) on 4 vCPUs (AMD EPYC), summing to 31 s.", "Our DFT code, HSE06 single point with band energies (6 atoms, 240 k-points, bands at 5 k-points): 69 s on 16 vCPUs (AMD EPYC).", "Our DFT code, r²SCAN single point with band energies (6 atoms, 288 k-points, bands at 4 k-points): 8 s on 4 vCPUs (AMD EPYC).", "Our DFT code, r²SCAN DFPT Γ-point phonons, permittivity and Born charges with their ground state (6 atoms, 400 k-points, further k-points of its own for the field's response): 18 s on 16 vCPUs (AMD EPYC).", "pydefect, finite-size charge corrections, 15 runs: 2 to 4 s each on 4 vCPUs (AMD EPYC), summing to 46 s.", "Its runs, timed or not, include those on the perfect crystal, and any on an element, but not those behind its hull of competing phases."]}}